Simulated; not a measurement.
{"formula": "NiRhTeO6", "space_group": "P4_2nm", "property": "magnetic ordering temperature, exchange couplings and magnons", "method": {"name": "r²SCAN+U (U = 2.4 eV on Ni) fit to collinear orders' energies, with a classical Monte Carlo", "program": "The DFT code and UppASD 6.0.2", "known_error": "On oxides and fluorides with a U it was mostly too low, and came within a quarter of the measured ordering temperature for 7 of 9 in our first test but only 1 of 11 in a second, where it gave 0.1 to 2 times the measured one, and it was far too high for a ferromagnetic iodide."}, "notes": ["These values belong to the calculated collinear order, which may well not be the real one, and another order would have others.", "The couplings are from the energies of collinear orders, with the relaxed crystal held. 22 runs were made, in cells of up to 36 atoms. The k-meshes have 60 to 100 points.", "The Curie–Weiss temperature is much rougher than an ordering temperature, and can have the wrong sign where couplings compete.", "A coupling's neighbours are the number of such pairs that an atom of its first site has, on average.", "With a U the couplings and magnons may still be too strong. Classical spins order too low, which can hide that in the temperature.", "The values leave out spin–orbit coupling.", "The remaining notes are on the crystal's structure and ground state.", "The magnetic orders were compared without spin–orbit coupling, which is strong on Rh, and can change which is lowest.", "r²SCAN+U can choose the wrong magnetic order, or give one to a crystal that really has none."], "caution": "Some of these results are doubtful; see the notes after them.", "values": {"curie_temperature_K": 39, "mean_field_temperature_K": 83, "curie_weiss_temperature_K": 35, "model_keeps_the_order": true, "magnon_bandwidth_meV": null, "mean_spins_with_what_they_induce_μB": {"Ni": 2.0, "Rh": 1.0}, "chief_couplings": [{"pair": "Ni–Rh", "distance_Å": 3.07, "neighbours": 1, "J_meV": 3.6}, {"pair": "Ni–Rh", "distance_Å": 3.58, "neighbours": 2, "J_meV": 8.3}, {"pair": "Ni–Rh", "distance_Å": 3.58, "neighbours": 2, "J_meV": 2.5}, {"pair": "Ni–Rh", "distance_Å": 5.51, "neighbours": 4, "J_meV": -1.0}, {"pair": "Ni–Rh", "distance_Å": 6.14, "neighbours": 1, "J_meV": 1.0}, {"pair": "Ni–Rh", "distance_Å": 7.16, "neighbours": 2, "J_meV": -0.23}, {"pair": "Ni–Ni", "distance_Å": 4.57, "neighbours": 4, "J_meV": -0.8}, {"pair": "Ni–Ni", "distance_Å": 5.62, "neighbours": 4, "J_meV": -0.6}, {"pair": "Ni–Ni", "distance_Å": 5.62, "neighbours": 4, "J_meV": -0.2}, {"pair": "Ni–Ni", "distance_Å": 6.47, "neighbours": 2, "J_meV": -3.1}, {"pair": "Rh–Rh", "distance_Å": 4.57, "neighbours": 4, "J_meV": 0.09}, {"pair": "Rh–Rh", "distance_Å": 5.62, "neighbours": 8, "J_meV": 0.9}]}, "structure": {"cell": {"a": 4.571, "c": 9.202}, "sites": [["Ni", "2a", 0, 0, 0], ["Rh", "2a", 0, 0, 0.3333], ["Te", "2a", 0, 0, 0.667], ["O", "4c", 0.1907, 0.1907, 0.5031], ["O", "4c", 0.1962, 0.1962, 0.8298], ["O", "4c", 0.2003, 0.2003, 0.1677]], "relaxed_in": "r²SCAN+U (U = 2.4 eV on Ni)", "starting_structure": "a calculated one from the Alexandria database"}, "ground_state": {"method": "r²SCAN+U", "program": "dft", "energy_above_hull_meV_per_atom": 20, "magnetic_order": "ferromagnetic", "kind_of_order_is_decided_in_this_method": false}, "notes_on_the_results": {"notes": ["They are fitted to E = −Σ J e·e over pairs of unit vectors, so a positive J favours parallel spins. There are 14 couplings, out to 7.2 Å, which take in those of longer bonds. Of the couplings, 1 is too small to tell from none, and taken as none. The fit has no separate term for 2 bonds within that reach. The fit misses the energies by 0.11 meV per spin, where those energies span 24 meV per spin.", "All of one atom's couplings add up to: Ni +9.45, Rh +29.3 meV.", "Cooled in UppASD, the model ends in a spiral or canted state, 0.02 meV per spin below this order. That gain is only 0.2% of the cooled state's energy. In that state the Ni–Rh pairs at 3.58 Å that are parallel in this order have a mean cosine of +0.94, and the Ni–Ni pairs at 6.47 Å that are parallel in this order have a mean cosine of +0.76. That is so near to this order that it counts as the same.", "Couplings that oppose this order cancel 36% of those that favour it. The Monte Carlo's figure is sensitive to errors in that share.", "Since this order isn't stable in the model, it has no magnons.", "With the same couplings, quantum spins that all had one S would have mean-field and Curie–Weiss temperatures (S + 1)/S times as large as these classical ones. But the model's moments differ in size, and if the real spins do too, no such factor holds.", "The remaining notes are on the crystal's structure and ground state.", "The magnetic order is undecided, since the lowest states are too close to rank with confidence.", "The gap depends on the order: in r²SCAN+U and on the same k-points, another state, with opposed spins and no net moment, has a gap that is 0.07 eV wider.", "The crystal has moments on Rh, which has no U, and in our tests on such compounds so narrow a gap in r²SCAN+U was typically a seventh of HSE06's."]}, "run_times": {"this_property": ["r²SCAN+U single point, 5 runs (18 atoms, 100 k-points, spin-polarised): 31 to 45 s each on 4 vCPUs (AMD EPYC), summing to 3.2 min.", "r²SCAN+U single point, 17 runs (36 atoms, spin-polarised): from 18 s (75 k-points) to 72 s (60 k-points) on 16 vCPUs (AMD EPYC), summing to 9.8 min.", "UppASD, classical Heisenberg Monte Carlo temperature scan with the model's ground state (4 spins and 50 couplings per cell, supercells of some thousands of spins): 34 s on 16 vCPUs (AMD EPYC).", "Together these used 3.0 vCPU-hours."]}}